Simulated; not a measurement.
{"series": "Ni(CH3CH(CH3)NC(CH2)NCH(CH3)CH3)*, on the clean faces of conductors", "what_changes": "the face", "about": "These values are gathered from the members' own records, and the series may have further members that aren't given here. A pair of members is compared in the methods that have both. The methods disagree on it if two put it in opposite orders, each by more than any stated margin, and it's otherwise too close to tell if one is within that margin. Signs are counted likewise. A percentage is null where the mean size is within the margin. Agreement between methods doesn't show that they're right.", "quantities": [{"quantity": "the energy of Ni(solid) + 8 CH4(g) + 2 NH3(g) → Ni(CH3CH(CH3)NC(CH2)NCH(CH3)CH3)* + 11 H2(g), in eV", "methods_and_checks": ["Plane-wave PAW DFT. rev-vdW-DF2 made the structures and vibrations, from starts that learned potentials proposed, and r²SCAN+rVV10, optB88-vdW and RPBE are single points on those structures. optB88-vdW is close kin to rev-vdW-DF2, so their agreement shows little, and RPBE has no dispersion, so it binds large fragments too weakly. A star marks what is adsorbed. Each fragment is alone in its cell on a clean face, where a film that grows is crowded and rough. Energies are electronic, with no zero-point energy unless they say so. Against 9 binding energies of H, O and small molecules on Ru, Rh and Ir, derived from measurements, the mean absolute error was 0.33 eV (29% of the mean size) in rev-vdW-DF2, 0.49 (43%) in r²SCAN+rVV10, 0.33 (29%) in optB88-vdW and 0.29 (25%) in RPBE. In rev-vdW-DF2, all of them were too strong. RPBE's error is mostly that of NH₃ and two alkanes, which it binds too weakly or not at all. In rev-vdW-DF2, 7 differences between them of over 0.2 eV (0.61 on average) were 25% off, and 100% had the right sign. So rev-vdW-DF2 missed our pass mark (0.2 eV and 25%, with differences under 50% off and 85% right in sign). Trends between faces are barely tested. No measured case had a halogen, a precursor or a large ligand, or was on Mo or a compound. In all 26 whole reactions that were checked against tabulated enthalpies (of metal halides, carbonyls and RuO₄), all four methods put the way from the gaseous precursor to the film too far uphill, by a mean 1.6 to 1.9 eV a molecule (47% to 57% of the mean size). Their spread doesn't show this error, and how it's shared among the steps is unknown."], "members": [{"member": "NiSi(111)", "rev-vdW-DF2": 4.88, "r²SCAN+rVV10": 5.59, "optB88-vdW": 4.66, "RPBE": 8.12}, {"member": "NiSi₂(111)", "rev-vdW-DF2": 5.66, "r²SCAN+rVV10": 6.46, "optB88-vdW": 5.49, "RPBE": 8.74}], "agreement": {"margin": 0.05, "all methods but RPBE": {"on_each_member's_sign": {"agree": 2, "disagree": 0}, "on_each_pair's_order": {"agree": 1, "disagree": 0}}, "all methods": {"on_each_member's_sign": {"agree": 2, "disagree": 0}, "on_each_pair's_order": {"agree": 1, "disagree": 0}}, "r²SCAN+rVV10 against rev-vdW-DF2": {"on_each_member's_sign": {"agree": 2, "disagree": 0}, "on_each_pair's_order": {"agree": 1, "disagree": 0}, "mean_difference": 0.755, "mean_absolute_difference_as_percent_of_the_mean_size": 14.3, "mean_absolute_difference_in_changes_between_members_as_percent_of_their_mean_size": 11.5}, "optB88-vdW against rev-vdW-DF2": {"on_each_member's_sign": {"agree": 2, "disagree": 0}, "on_each_pair's_order": {"agree": 1, "disagree": 0}, "mean_difference": -0.195, "mean_absolute_difference_as_percent_of_the_mean_size": 3.7, "mean_absolute_difference_in_changes_between_members_as_percent_of_their_mean_size": 6.4}, "RPBE against rev-vdW-DF2": {"on_each_member's_sign": {"agree": 2, "disagree": 0}, "on_each_pair's_order": {"agree": 1, "disagree": 0}, "mean_difference": 3.16, "mean_absolute_difference_as_percent_of_the_mean_size": 60.0, "mean_absolute_difference_in_changes_between_members_as_percent_of_their_mean_size": 20.5}}}]}